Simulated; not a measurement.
{"title": "On α-AlF₃(01-12) at its sixfold site, BBr₃ hands one Br to one Al atom, and leaves with one of the surface's halogen atoms", "sort": "barrier of a ligand exchange", "process": "A model of a step in thermal atomic layer etching. Materials and reagents are varied systematically, so this pair needn't be a known or workable etch.", "equation": "F* + BBr₃ → Br* + BFBr₂", "notation": "A star marks what is bound to the surface. Each gas is the one written molecule, though some would condense or form dimers, as those of Al and Ga do strongly.", "surface": "α-AlF₃(01-12) at its sixfold site. The reacting atom is one of the top Al atoms, chosen for its bonds to F. It starts with 6 F as neighbours, of which 1 F is terminal. Only paths that hand the ligand to that atom were searched.", "series": [{"series": "On fluorides and fluorinated surfaces, BBr₃ hands one Br to a metal atom, and leaves with one of the surface's halogen atoms", "what_changes": "the surface", "here": "α-AlF₃(01-12) at its sixfold site"}, {"series": "On surfaces of AlF₃, BBr₃ hands one Br to a metal atom, and leaves with one of the surface's halogen atoms", "what_changes": "the face or the site", "here": "α-AlF₃(01-12) at its sixfold site"}, {"series": "On α-AlF₃(01-12) at its sixfold site, a reagent hands one Br to one Al atom, and leaves with one of the surface's halogen atoms", "what_changes": "the reagent", "here": "BBr₃"}, {"series": "On α-AlF₃(01-12) at its sixfold site, BL₃ hands one L to one Al atom, and leaves with one of the surface's halogen atoms", "what_changes": "the ligand L", "here": "Br"}], "method": {"slab": "The slab was cut from the crystal, at r²SCAN+rVV10's lattice, as a stoichiometric and nonpolar one whose ending the learned potential PET-MAD chose. Both its sides were relaxed in r²SCAN+rVV10 before its lowest atoms were held. For this record DFT relaxed all but the 56 held atoms of the slab's 192 (Al₄₈F₁₄₄), in a periodic cell of 13.87 by 13.87 Å at 88° (1.92 nm²) that is 27.5 Å high.", "dft": "Plane-wave PAW DFT, with a cutoff of 570 eV (around which the plane waves fade out), the Γ point alone, Gaussian smearing of 0.02 eV and a dipole correction. Each gas is one molecule in a box, at the same cutoff. Structures were converged on r²SCAN+rVV10's own forces, to 0.03 eV/Å unless a doubt says otherwise, by our optimiser, in which a learned potential only chooses the next point. Each energy is then a single point with a search for lower electronic states, magnetic ones included. The values in HSE06-D3(BJ), rev-vdW-DF2, RPBE and ωB97M-V are such single points on r²SCAN+rVV10's structures, and not those methods' own minima or saddles. RPBE has no dispersion term, so can put a state that dispersion binds, as it does a large adsorbed molecule, far too high.", "search": "Paths were searched with the potential PET-MAD (PET-MAD-S 1.6, learned from r²SCAN without spin), with D3(BJ) added. From 45 choices of reacting atoms it relaxed 270 poses with the bonds half made, tried to climb from 37 of them to saddles, and drove the bonds from 20 other starts, and found 35 paths, repeats included. The choices were of these sorts: B goes to a terminal F of the same Al atom; B goes to a bridging F of the same Al atom; B goes to a bridging F that isn't bonded to that Al atom; B goes to a terminal F that isn't bonded to that Al atom. 3 of the lowest paths were then tried in DFT. The record gives one that runs downhill from the gas if there is one, and otherwise the lowest, preferring those without side reactions. Each saddle has a negative curvature in DFT, and was followed down on both sides. A lower path, or another reaction altogether, may exist. Where a path's products lie above its saddle, it was ranked mostly by their energy in the potential. The chosen path began with the reagent's centre already on the anion, so DFT also sought the way there, by drawing that bond apart. The potential also searched for deeper bound states, from about 30 starts in which the ligand had already passed.", "zero_point_terms": "They are harmonic, from the vibrations of 11 atoms at and around the reacting bonds, with all the others held.", "warnings": "The optimiser's points go through the program's interface for dynamics, which can warn of a trajectory's energy whenever the search jumps to an unrelated structure. A real change of electronic state at a given structure shows against its single point, and is then listed as a doubt."}, "known_errors": ["This sort missed our check against the temperatures at which chlorosilanes begin to exchange Cl for F on fluoride powders, which tests only an order. Over 14 cases, the path's highest point over the free reagent in r²SCAN+rVV10 put 16 of 22 like pairs (73%) in the measured order, where the mark was 75% and chance gives 50%. No other reagent or sort of surface was tested. Si(CH₃)₄, which doesn't react, lay above SiCl₄ on 5 of the 5 fluorides that have both values, where the mark was 5 of 6. No single step's measured barrier was found.", "A search with twice the effort and another seed led DFT to a highest saddle or a product over 0.1 eV lower in 8 of 28 repeated cases (by up to 1.19 eV), and to another sort of outcome in 3. On bare oxides alone, it found a lower one in 4 of 7. A finer k-mesh changed 14 cases' energies by 0.003 eV on average (0.4% of their mean size), and by at most 0.01.", "Molecules and crystals passed our check of the changes between like cases, against measured or tabulated enthalpies, which include the vibrations that these energies lack. r²SCAN+rVV10's mean errors, with their shares of the enthalpies' mean size, were 0.17 eV (5%) for 19 sublimations of halides, 0.10 eV (9%) for 13 gaseous dimers and adducts, 0.31 eV (33%) for 9 gas reactions that each exchange two to four F for Cl (half of it from InF₃ alone) and 0.33 eV (35%) for 4 reactions that form gaseous acetylacetonates. In the first two groups its values mostly lie above the enthalpies. On r²SCAN+rVV10's structures the four shares were 4, 8, 50 and 52% in HSE06-D3(BJ); 11, 10, 39 and 46% in rev-vdW-DF2; 43, 42, 41 and 53% in RPBE; 4, 5, 35 and 24% in ωB97M-V.", "Energies are electronic ones, extrapolated to no smearing, with no zero-point, thermal or entropy terms and no spin–orbit coupling. They hold for this slab and coverage, and the slab's size wasn't varied for this case."], "reacting_bonds": {"site_and_mechanism": "B goes to a terminal F of the same Al atom", "bonds_to_form": ["Br195–Al18", "B193–F178"], "bonds_to_break": ["B193–Br195"], "bonds_free_to_break_or_stay": ["F178–Al18"]}, "outcome": "One saddle was found on the path. This path's largest rise is from the path's end to the products apart. Off this path, a larger rise is the leaving molecule's desorption (with any later settling of the surface), after the exchange, from the most strongly bound state that a separate search found.", "values": [{"quantity": "barrier", "definition": "The energy of the saddle less that of the path's start.", "eV": {"r²SCAN+rVV10": 0.62, "HSE06-D3(BJ)": 0.61, "rev-vdW-DF2": 0.56, "RPBE": 0.4, "ωB97M-V": 0.57}, "agreement": "The slab's 4 methods with dispersion span 0.06 eV, or 10% of r²SCAN+rVV10's value.", "zero_point_term_to_add_eV": {"r²SCAN+rVV10": 0.0}}, {"quantity": "saddle's energy from the gas", "definition": "The energy of the saddle less that of the reactants apart. It's negative where the saddle lies below the gas's level.", "eV": {"r²SCAN+rVV10": -0.52, "HSE06-D3(BJ)": -0.48, "rev-vdW-DF2": -0.28, "RPBE": 0.63, "ωB97M-V": -0.57}, "agreement": "The slab's 4 methods with dispersion agree on the sign, and span 0.29 eV, or 56% of r²SCAN+rVV10's value. RPBE, without dispersion, has the opposite sign to r²SCAN+rVV10.", "zero_point_term_to_add_eV": {"r²SCAN+rVV10": 0.04}}, {"quantity": "reverse barrier", "definition": "The energy of the saddle less that of the path's end.", "eV": {"r²SCAN+rVV10": 0.86, "HSE06-D3(BJ)": 0.88, "rev-vdW-DF2": 0.77, "RPBE": 0.65, "ωB97M-V": 0.86}, "agreement": "The slab's 4 methods with dispersion span 0.11 eV, or 13% of r²SCAN+rVV10's value.", "zero_point_term_to_add_eV": {"r²SCAN+rVV10": 0.0}}, {"quantity": "largest rise", "definition": "Each method's own largest rise from one state to a later one, between the reactants and the products, among the path's states that it calculated. In r²SCAN+rVV10 it's from the path's end to the products apart.", "eV": {"r²SCAN+rVV10": 1.07, "HSE06-D3(BJ)": 1.0, "rev-vdW-DF2": 0.8, "RPBE": 0.63, "ωB97M-V": 1.05}, "agreement": "The slab's 4 methods with dispersion span 0.27 eV, or 25% of r²SCAN+rVV10's value.", "zero_point_term_to_add_eV": {"r²SCAN+rVV10": -0.03}}, {"quantity": "adsorption energy", "definition": "The energy of the path's start less that of the reactants apart. It's negative where the gas binds. That state is a chemically bound adduct, with B193–F178 formed. Only places near the reacting sites were searched.", "eV": {"r²SCAN+rVV10": -1.14, "HSE06-D3(BJ)": -1.09, "rev-vdW-DF2": -0.84, "RPBE": 0.24, "ωB97M-V": -1.14}, "agreement": "The slab's 4 methods with dispersion agree on the sign, and span 0.30 eV, or 26% of r²SCAN+rVV10's value. RPBE, without dispersion, has the opposite sign to r²SCAN+rVV10.", "zero_point_term_to_add_eV": {"r²SCAN+rVV10": 0.04}}, {"quantity": "reaction energy", "definition": "The energy of the products apart less that of the reactants apart. It's negative where the step releases energy. The surface after was relaxed from this path's end, and may not be in its lowest form.", "eV": {"r²SCAN+rVV10": -0.31, "HSE06-D3(BJ)": -0.37, "rev-vdW-DF2": -0.26, "RPBE": -0.14, "ωB97M-V": -0.38}, "agreement": "The slab's 4 methods with dispersion agree on the sign, and span 0.12 eV, or 39% of r²SCAN+rVV10's value. RPBE, without dispersion, has the same sign as r²SCAN+rVV10.", "zero_point_term_to_add_eV": {"r²SCAN+rVV10": 0.01}}, {"quantity": "reaction energy before anything leaves", "definition": "The energy of the path's end less that of the reactants apart.", "eV": {"r²SCAN+rVV10": -1.38, "HSE06-D3(BJ)": -1.37, "rev-vdW-DF2": -1.05, "RPBE": -0.02, "ωB97M-V": -1.43}, "agreement": "The slab's 4 methods with dispersion agree on the sign, and span 0.38 eV, or 28% of r²SCAN+rVV10's value.", "zero_point_term_to_add_eV": {"r²SCAN+rVV10": 0.04}}, {"quantity": "desorption energy of what leaves", "definition": "The energy of the products apart less that of the path's end. It includes the surface's relaxation afterwards, and no barrier to it was searched for.", "eV": {"r²SCAN+rVV10": 1.07, "HSE06-D3(BJ)": 1.0, "rev-vdW-DF2": 0.8, "RPBE": -0.12, "ωB97M-V": 1.05}, "agreement": "The slab's 4 methods with dispersion agree on the sign, and span 0.27 eV, or 25% of r²SCAN+rVV10's value. RPBE, without dispersion, has the opposite sign to r²SCAN+rVV10.", "zero_point_term_to_add_eV": {"r²SCAN+rVV10": -0.03}}, {"quantity": "energy of the deepest bound state that a separate search found", "definition": "From the reactants apart. The potential proposed it, and DFT relaxed it. The way into it wasn't calculated. In it the exchange is done, and the molecule that is to leave is still adsorbed. It has the bonds Al18–Br195 2.31, Al29–F178 1.87, F177–B193 1.54, F178–B193 1.48, B193–Br194 1.95 and B193–Br196 1.94 Å.", "eV": {"r²SCAN+rVV10": -1.56, "HSE06-D3(BJ)": -1.47, "rev-vdW-DF2": -1.2, "RPBE": -0.11, "ωB97M-V": -1.62}, "agreement": "The slab's 4 methods with dispersion agree on the sign, and span 0.42 eV, or 27% of r²SCAN+rVV10's value. RPBE, without dispersion, has the same sign as r²SCAN+rVV10."}, {"quantity": "rise from that state", "definition": "The energy of the leaving gas and the surface after the step, less that state's. It is the leaving molecule's desorption (with any later settling of the surface), after the exchange, from the most strongly bound state that a separate search found. It matters only if the molecule reaches that state. The other values count from the path's own states.", "eV": {"r²SCAN+rVV10": 1.24, "HSE06-D3(BJ)": 1.11, "rev-vdW-DF2": 0.94, "RPBE": -0.02, "ωB97M-V": 1.24}, "agreement": "The slab's 4 methods with dispersion span 0.30 eV, or 24% of r²SCAN+rVV10's value."}], "rate_constants": {"about": "log₁₀ of rates in s⁻¹ over one saddle at one site, by harmonic transition-state theory. Each takes its method's energies, and r²SCAN+rVV10's quantum vibrations of the atoms that the zero-point terms cover, with those under 50 cm⁻¹ raised to that. The spread is that of the methods with dispersion. It isn't the whole error, since tunnelling, other paths, anharmonic motion and the other atoms' entropy are left out. None is given where a barrier is too low for the theory, or from a molecule that the method binds by under 3kT. They haven't been checked against measurements, and aren't rates of growth or etching.", "tables": [{"of": "From the gas over the saddle. It's for a free site and an ideal gas at 1 Torr, and holds while adsorbed molecules mostly desorb again. None is given where they would mostly fill the site. The products lie above this saddle, so the whole step can be far slower.", "rates": [{"celsius": 150, "log10_per_second": {"r²SCAN+rVV10": null, "HSE06-D3(BJ)": null, "rev-vdW-DF2": 2.8, "RPBE": -8.2, "ωB97M-V": null}}, {"celsius": 250, "log10_per_second": {"r²SCAN+rVV10": null, "HSE06-D3(BJ)": 4.3, "rev-vdW-DF2": 2.3, "RPBE": -6.5, "ωB97M-V": null}}, {"celsius": 350, "log10_per_second": {"r²SCAN+rVV10": 4.0, "HSE06-D3(BJ)": 3.7, "rev-vdW-DF2": 2.1, "RPBE": -5.3, "ωB97M-V": 4.4}, "spread_in_decades": 2.3}]}, {"of": "From the path's start over the saddle. The molecule can desorb instead, so this doesn't rank gases by how readily they react. The products lie above this saddle, so the whole step can be far slower.", "rates": [{"celsius": 150, "log10_per_second": {"r²SCAN+rVV10": 5.7, "HSE06-D3(BJ)": 5.8, "rev-vdW-DF2": 6.4, "RPBE": null, "ωB97M-V": 6.2}, "spread_in_decades": 0.7}, {"celsius": 250, "log10_per_second": {"r²SCAN+rVV10": 7.2, "HSE06-D3(BJ)": 7.2, "rev-vdW-DF2": 7.7, "RPBE": null, "ωB97M-V": 7.6}, "spread_in_decades": 0.5}, {"celsius": 350, "log10_per_second": {"r²SCAN+rVV10": 8.1, "HSE06-D3(BJ)": 8.2, "rev-vdW-DF2": 8.6, "RPBE": null, "ωB97M-V": 8.5}, "spread_in_decades": 0.5}]}, {"of": "Backwards from the path's end over the saddle. The molecule can desorb instead, so this doesn't rank gases by how readily they react.", "rates": [{"celsius": 150, "log10_per_second": {"r²SCAN+rVV10": 2.8, "HSE06-D3(BJ)": 2.5, "rev-vdW-DF2": 3.8, "RPBE": null, "ωB97M-V": 2.8}, "spread_in_decades": 1.3}, {"celsius": 250, "log10_per_second": {"r²SCAN+rVV10": 4.8, "HSE06-D3(BJ)": 4.5, "rev-vdW-DF2": 5.6, "RPBE": null, "ωB97M-V": 4.8}, "spread_in_decades": 1.1}, {"celsius": 350, "log10_per_second": {"r²SCAN+rVV10": 6.1, "HSE06-D3(BJ)": 5.9, "rev-vdW-DF2": 6.8, "RPBE": null, "ωB97M-V": 6.1}, "spread_in_decades": 0.9}]}]}, "notes": ["The bond B193–F178 is already made at the path's start, so the reagent is chemically bound there. A rough scan in DFT found no higher saddle on the way into that adduct."], "states": {"about": "All of these are r²SCAN+rVV10's, unless a key names another method. An atom's number is its place in the cell, and a bonded neighbour is any atom within about 1.3 times the sum of the covalent radii, which at a saddle can be a mere contact. Energies count from the surface before the step, with any arriving gas far away. An imaginary wavenumber is from DFT's curvature along a direction that the optimiser's model gave, so its size is a lower limit. Stiff vibrations are the harmonic ones above 1300 cm⁻¹, of the atoms around the reacting bonds alone. A slab's gap and edges are those of the whole thin slab at its k-points, surface states and underside included, so they aren't the material's own. Where a molecule has no bound empty level, its LUMO is a state of its box. The dipole is the whole cell's, and is positive where its positive end is on top.", "in_order": [{"state": "the surface before the step", "is": "a minimum", "lengths_Å": {"F178–Al18": 1.66}, "bonded_neighbours_Å": {"Al18": "F178 1.66, F65 1.83, F117 1.84, F105 1.85, F104 1.86, F61 1.90", "F178": "Al18 1.66"}, "bader_charges_e": {"Al18": 2.66, "F178": -0.87}, "gap_eV": {"r²SCAN+rVV10": 6.76, "HSE06-D3(BJ)": 8.19}, "band_edges_from_the_vacuum_eV": {"r²SCAN+rVV10": {"highest_filled": -10.18, "lowest_empty": -3.42}, "HSE06-D3(BJ)": {"highest_filled": -11.36, "lowest_empty": -3.17}}, "dipole_e_Å": 0.0}, {"state": "the arriving gas", "is": "a molecule of BBr₃", "lengths_Å": {"B193–Br195": 1.9}, "bonded_neighbours_Å": {"B193": "Br196 1.90, Br194 1.90, Br195 1.90", "Br195": "B193 1.90"}, "bader_charges_e": {"B193": 1.73, "Br195": -0.58}, "homo_lumo_gap_eV": {"r²SCAN+rVV10": 4.63, "HSE06-D3(BJ)": 5.41}}, {"state": "the path's start", "is": "a minimum", "energy_eV": -1.14, "lengths_Å": {"Br195–Al18": 3.91, "B193–F178": 1.48, "B193–Br195": 2.11, "F178–Al18": 1.82}, "bonded_neighbours_Å": {"Al18": "F104 1.78, F117 1.80, F61 1.80, F105 1.81, F65 1.81, F178 1.82", "F178": "B193 1.48, Al18 1.82", "B193": "F178 1.48, Br194 1.94, Br196 2.00, Br195 2.11", "Br195": "B193 2.11, Al16 2.58"}, "bader_charges_e": {"Al18": 2.66, "F178": -0.9, "B193": 1.76, "Br195": -0.55, "sum over the atoms from the gas": 0.12}, "gap_eV": {"r²SCAN+rVV10": 4.64, "HSE06-D3(BJ)": 5.44}, "dipole_e_Å": 0.23, "other_bonds_since_the_reactants": "Al16–Br195 formed"}, {"state": "the saddle", "is": "a saddle", "energy_eV": -0.52, "lengths_Å": {"Br195–Al18": 3.45, "B193–F178": 1.32, "B193–Br195": 3.43, "F178–Al18": 2.69}, "angles_deg": {"B193–Br195–Al18": 66, "F178–Al18–Br195": 61, "Br195–B193–F178": 68, "Al18–F178–B193": 137}, "imaginary_wavenumber_per_cm": 24, "bonded_neighbours_Å": {"Al18": "F104 1.75, F105 1.77, F61 1.77, F65 1.78, F117 1.81", "F178": "B193 1.32", "B193": "F178 1.32, Br194 1.87, Br196 1.93", "Br195": "Al16 2.38"}, "bader_charges_e": {"Al18": 2.66, "F178": -0.87, "B193": 2.02, "Br195": -0.76}, "gap_eV": {"r²SCAN+rVV10": 4.33, "HSE06-D3(BJ)": 5.11}, "dipole_e_Å": 0.69, "other_bonds_since_the_reactants": "Al16–Br195 and Al17–Br196 formed"}, {"state": "the path's end", "is": "a minimum", "energy_eV": -1.38, "lengths_Å": {"Br195–Al18": 2.33, "B193–F178": 1.33, "B193–Br195": 4.65, "F178–Al18": 4.18}, "bonded_neighbours_Å": {"Al18": "F105 1.81, F65 1.82, F104 1.85, F117 1.87, F61 1.90, Br195 2.33", "F178": "B193 1.33", "B193": "F178 1.33, F179 1.53, Br194 1.94, Br196 2.12", "Br195": "Al18 2.33"}, "bader_charges_e": {"Al18": 2.62, "F178": -0.86, "B193": 2.08, "Br195": -0.77}, "gap_eV": {"r²SCAN+rVV10": 4.46, "HSE06-D3(BJ)": 5.27}, "dipole_e_Å": 0.11, "other_bonds_since_the_reactants": "Al17–Br196 and F179–B193 formed"}, {"state": "the surface after the step", "is": "a minimum", "lengths_Å": {"Br195–Al18": 2.31}, "bonded_neighbours_Å": {"Al18": "F65 1.83, F117 1.84, F105 1.84, F104 1.85, F61 1.90, Br195 2.31", "Br195": "Al18 2.31"}, "bader_charges_e": {"Al18": 2.62, "Br195": -0.78}, "gap_eV": {"r²SCAN+rVV10": 4.69, "HSE06-D3(BJ)": 5.5}, "band_edges_from_the_vacuum_eV": {"r²SCAN+rVV10": {"highest_filled": -8.12, "lowest_empty": -3.43}, "HSE06-D3(BJ)": {"highest_filled": -8.67, "lowest_empty": -3.18}}, "dipole_e_Å": -0.01}, {"state": "the leaving gas", "is": "a molecule of BBr₂F", "lengths_Å": {"B193–F178": 1.31}, "stiff_vibrations_per_cm": [1313], "bonded_neighbours_Å": {"F178": "B193 1.31", "B193": "F178 1.31, Br196 1.90, Br194 1.90"}, "bader_charges_e": {"F178": -0.84, "B193": 2.03}, "homo_lumo_gap_eV": {"r²SCAN+rVV10": 5.66, "HSE06-D3(BJ)": 6.46}}]}, "structures": {"about": "Positions in Å of the reacting groups and the atoms that hold them, with the vacuum along +z. The minima and saddles are r²SCAN+rVV10's. The slab is periodic in its plane, so two bonded atoms may be printed a cell apart.", "the path's start": "Al16 10.91 3.82 14.75; Al17 7.34 0.43 14.64; Al18 10.88 0.32 14.77; F61 11.09 -0.06 13.02; F65 12.64 0.04 15.04; F104 11.19 2.04 14.44; F105 9.12 0.64 14.53; F117 10.52 -1.41 15.12; F178 10.81 0.58 16.57; F179 6.95 -2.66 16.53; B193 10.27 1.40 17.67; Br194 11.02 0.81 19.35; Br195 11.05 3.32 17.27; Br196 8.28 1.20 17.57", "the saddle": "Al16 10.97 3.78 14.78; Al17 7.34 0.40 14.70; Al18 10.89 0.35 14.66; F61 11.09 -0.14 12.97; F65 12.58 0.13 15.17; F104 11.19 2.00 14.18; F105 9.15 0.64 14.72; F117 10.56 -1.38 15.09; F178 10.26 -0.11 17.23; F179 6.94 -2.68 16.52; B193 9.34 0.30 18.09; Br194 9.75 0.68 19.87; Br195 11.28 2.89 16.96; Br196 7.51 0.33 17.48", "the path's end": "Al16 10.92 3.84 14.54; Al17 7.34 0.37 14.76; Al18 10.86 0.44 14.88; F61 11.06 -0.05 13.05; F65 12.64 0.03 15.00; F104 11.19 2.12 14.17; F105 9.10 0.60 14.50; F117 10.54 -1.38 15.18; F178 9.11 -2.31 17.50; F179 7.05 -2.74 16.58; B193 7.82 -2.03 17.68; Br194 7.01 -2.48 19.38; Br195 10.88 1.40 17.00; Br196 7.51 0.02 17.26", "the deeper bound state": "Al18 10.81 0.38 14.91; Al29 10.69 -3.12 14.68; F61 11.08 0.02 13.07; F65 12.62 0.09 15.10; F104 11.20 2.15 14.39; F105 9.06 0.64 14.38; F117 10.52 -1.40 15.12; F177 10.36 -5.94 16.44; F178 11.10 -3.70 16.40; B193 10.81 -4.79 17.37; Br194 12.46 -5.35 18.23; Br195 10.38 1.01 17.10; Br196 9.27 -4.31 18.45"}, "run_times": ["search for a molecule's low forms with the learned potential OrbMol-v2, 2 runs (4 atoms): 11 to 13 s each on 8 vCPUs (AMD EPYC).", "search for the step's paths with the learned potential PET-MAD and D3(BJ) (196 atoms): 8,424 s on 16 vCPUs (AMD EPYC).", "r²SCAN+rVV10 relaxation, with the learned potential PET-MAD choosing the steps, 10 runs (192 to 196 atoms): 77 to 384 s each on 16 vCPUs (AMD EPYC, Intel Xeon, Intel Xeon 6975P-C).", "r²SCAN+rVV10 single point, with a search for lower electronic states, 13 runs (192 to 196 atoms): 75 to 177 s each on 16 vCPUs (AMD EPYC, AMD EPYC 9755, Intel Xeon 6975P-C).", "r²SCAN+rVV10 relaxation of a molecule in the DFT code, with the learned potential PET-MAD choosing the steps, 3 runs (4 atoms): 14 to 41 s each on 8 vCPUs (AMD EPYC, AMD EPYC 9755).", "r²SCAN+rVV10 single point of a molecule in the DFT code, with a search for lower electronic states, 5 runs (4 atoms): 17 to 60 s each on 8 vCPUs (AMD EPYC, AMD EPYC 9755).", "r²SCAN+rVV10 search for saddles and their ends in the DFT code, with the learned potential PET-MAD choosing the steps, 2 runs (196 atoms): 642 to 1,254 s each on 16 vCPUs (AMD EPYC, Intel Xeon).", "rev-vdW-DF2 single point of a molecule in the DFT code, with a search for lower electronic states, 4 runs (4 atoms): 21 to 47 s each on 8 vCPUs (AMD EPYC, AMD EPYC 9755, Intel Xeon).", "RPBE single point of a molecule in the DFT code, with a search for lower electronic states, 4 runs (4 atoms): 9 to 20 s each on 8 vCPUs (AMD EPYC, AMD EPYC 9755).", "HSE06-D3(BJ) single point of a molecule in the DFT code, with a search for lower electronic states, 3 runs (4 atoms): 17 to 46 s each on 8 vCPUs (AMD EPYC, AMD EPYC 9755, Intel Xeon).", "ωB97M-V single point of a molecule in the DFT code, with a search for lower electronic states, 3 runs (4 atoms): 53 to 163 s each on 8 vCPUs (AMD EPYC).", "rev-vdW-DF2 single point, with a search for lower electronic states, 4 runs (192 to 196 atoms): 48 to 101 s each on 16 vCPUs (AMD EPYC, Intel Xeon 6975P-C).", "RPBE single point, with a search for lower electronic states, 4 runs (192 to 196 atoms): 39 to 98 s each on 16 vCPUs (AMD EPYC, Intel Xeon 6975P-C).", "HSE06-D3(BJ) single point, with a search for lower electronic states, 2 runs (192 to 196 atoms): 21 s each on one H100.", "ωB97M-V single point, with a search for lower electronic states, 2 runs (192 atoms): 36 to 45 s each on one H200.", "rev-vdW-DF2 single points on 4 structures in the DFT code, with a search for lower electronic states (196 atoms): 429 s on 16 vCPUs (Intel Xeon).", "RPBE single points on 4 structures in the DFT code, with a search for lower electronic states (196 atoms): 348 s on 16 vCPUs (Intel Xeon).", "HSE06-D3(BJ) single points on 4 structures in the DFT code, with a search for lower electronic states (196 atoms): 83 s on one H100.", "ωB97M-V single points on 4 structures in the DFT code, with a search for lower electronic states (196 atoms): 180 s on one H100.", "r²SCAN+rVV10 force constants by finite differences in the DFT code, 5 runs (192 to 196 atoms): 500 to 1,706 s each on 16 vCPUs (AMD EPYC, Intel Xeon).", "r²SCAN+rVV10 force constants by finite differences in the DFT code, 2 runs (4 atoms): 110 to 142 s each on 8 vCPUs (AMD EPYC, AMD EPYC 9755).", "search for bound states with the learned potential PET-MAD and D3(BJ) (196 atoms): 358 s on 16 vCPUs (Intel Xeon).", "ωB97M-V single point, with a search for lower electronic states (196 atoms): 58 s on one H100.", "HSE06-D3(BJ) single point, with a search for lower electronic states (192 atoms): 16 s on one H200.", "search for low forms with the learned potential PET-MAD and D3(BJ) (192 atoms): 2,372 s on 16 vCPUs (AMD EPYC).", "HSE06-D3(BJ) single point, with a search for lower electronic states (192 atoms): 764 s on 16 vCPUs (AMD EPYC 9755).", "ωB97M-V single point, with a search for lower electronic states (192 atoms): 3,336 s on 16 vCPUs (AMD EPYC 9755).", "r²SCAN+rVV10 relaxation of a molecule in the DFT code, with the learned potential OrbMol-v2 choosing the steps, 2 runs (4 atoms): 14 to 15 s each on 16 vCPUs (AMD EPYC).", "HSE06-D3(BJ) single point of a molecule in the DFT code, with a search for lower electronic states (4 atoms): 11 s on one H200.", "ωB97M-V single point of a molecule in the DFT code, with a search for lower electronic states (4 atoms): 12 s on one H200."]}